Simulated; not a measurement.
{"formula": "Co2Ni", "space_group": "Cmcm", "property": "surface energy and work function", "of": {"face": "(1 0 0)", "termination": "half a plane of Ni, with Co at 1.24 Å beneath it as cut"}, "method": {"name": "r²SCAN on a slab", "program": "dft", "known_error": "In our r²SCAN tests on four faces of Fe and Ni, work functions were 0.25 to 1.0 eV too low, and Fe's mean surface energy matched measurement; other magnets' are untested."}, "notes": ["The slab was started in the crystal's magnetic order, and no other was tried at the face.", "The surface stress is rough: in our test on one face of a metal, it went from 0.8 to 1.9 N/m with the mesh and the thickness.", "The moments are sizes, for each element's outermost atoms, however deep those lie. Each is within a sphere whose radius is about 0.4 of its atom's shortest bond, so a change in that bond at the face changes the value by that alone.", "The cut leaves half of one plane on each side, and a face that ends in a whole plane can have very different values.", "The cut breaks 58.3 Co–Ni (2.46 to 2.49 Å) and 11.7 Co–Co (2.48 Å) bonds per nm², for the two new faces together.", "The slab is bare and stoichiometric. A learned potential (PET-OMat) chose its cut and starting positions, from which r²SCAN relaxed it. A reconstruction may have been missed, and no other thickness was tried.", "The remaining notes are on the crystal's structure and ground state.", "r²SCAN puts the magnetic metals Cr, Fe and Co too low in energy beside many of their compounds, so one that has been made can seem unstable, most of all where that element is among its competing phases.", "r²SCAN can give a metal moments that are too large, or that the real one lacks, and can choose the wrong order."], "structure": {"cell": {"a": 7.41, "b": 4.304, "c": 3.984}, "sites": [["Co", "8g", 0.1675, 0.1626, 0.25], ["Ni", "4c", 0, 0.6608, 0.25]], "relaxed_in": "r²SCAN", "starting_structure": "a calculated one from the Alexandria database", "slab": {"atoms": 36, "thickness_A": 11.1, "surface_cell": {"a": 3.98, "b": 8.61, "gamma": 90.0}}}, "values": {"surface_energy_J_per_m2": 2.71, "work_function_eV": 4.47, "tensile_surface_stress_averaged_over_directions_N_per_m": 1.6, "outer_atoms_move_out_from_slab_middle_A": {"Ni": -0.09}, "moment_within_spheres_of_topmost_atoms_μB": {"Ni": 0.84, "Co": 2.04}, "their_moment_within_spheres_in_the_crystal_μB": {"Ni": 0.77, "Co": 1.94}}, "ground_state": {"method": "r²SCAN", "program": "dft", "energy_above_hull_meV_per_atom": 15, "magnetic_order": "ferromagnetic"}, "notes_on_the_results": {"notes": ["Another cut of this face gives 2.7 J/m², as the mean of its two sides."]}, "run_times": {"this_property": ["The learned potential PET-OMat, first guess at the structure, which DFT may not use (6 atoms): 9 s on 4 vCPUs (AMD EPYC).", "The learned potential PET-OMat, screening and relaxations of candidate slabs, 3 runs (at most 96 atoms): from 37 s (1 face) to 2.2 min (12 faces) on 16 vCPUs (AMD EPYC), summing to 3.4 min.", "r²SCAN relaxation in a fixed cell, 5 runs (spin-polarised, cell with vacuum): from 37 s (18 atoms, 81 k-points, 4 steps) to 2.2 min (36 atoms, 50 k-points, 5 steps) on 16 vCPUs (AMD EPYC), summing to 6.3 min.", "r²SCAN single point, 10 runs (spin-polarised): from 17 s (6 atoms, 2,873 k-points) to 2.1 min (36 atoms, 98 k-points, cell with vacuum) on 16 vCPUs (AMD EPYC), summing to 10 min.", "Together these used 5.3 vCPU-hours.", "These runs were for 5 cuts of its faces together."]}}